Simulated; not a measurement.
{"series": "The ions of Zr(NH3)X4, in the gas", "what_changes": "the ligand X", "about": "These values are gathered from the members' own records, and the series may have further members that aren't given here. A pair of members is compared in the methods that have both. The methods disagree on it if two put it in opposite orders, each by more than any stated margin, and it's otherwise too close to tell if one is within that margin. Signs are counted likewise. A percentage is null where the mean size is within the margin. Agreement between methods doesn't show that they're right.", "quantities": [{"quantity": "the vertical ionisation energy, in eV", "methods_and_checks": ["Single points in PySCF, in a triple-zeta basis with diffuse functions (quadruple zeta for CCSD(T)), on ωB97X-D3(BJ) structures, with a shared spin–orbit shift and, unless the value is vertical, zero-point energy. A member may never have been made. The check that follows covers only the members that are marked as within it. On 24 measured vertical ionisation energies of transition metals' compounds (d⁰ and d¹⁰ halides and oxides, metallocenes and two carbonyls), ωB97M-V is off by a mean of 0.22 eV (2.3%), which passes the limit of 5% that was set beforehand, as do its trends."], "members": [{"member": "ZrF4(NH3) (X = F)", "ωB97M-V": 12.95, "PBE0-D3(BJ)": 12.52, "r²SCAN-D4": 12.02, "B2GP-PLYP-D3(BJ)": 13.04, "CCSD(T)": 13.16}, {"member": "ZrCl4(NH3) (X = Cl)", "ωB97M-V": 11.12, "PBE0-D3(BJ)": 10.69, "r²SCAN-D4": 10.4, "B2GP-PLYP-D3(BJ)": 11.08, "CCSD(T)": 11.17}, {"member": "Zr(OMe)4(NH3) (X = OMe, methoxo)", "ωB97M-V": 9.28, "PBE0-D3(BJ)": 8.66, "r²SCAN-D4": 8.22, "B2GP-PLYP-D3(BJ)": 9.11}], "agreement": {"margin": 0.05, "all methods": {"on_each_member's_sign": {"agree": 3, "disagree": 0}, "on_each_pair's_order": {"agree": 3, "disagree": 0}}, "PBE0-D3(BJ) against ωB97M-V": {"on_each_member's_sign": {"agree": 3, "disagree": 0}, "on_each_pair's_order": {"agree": 3, "disagree": 0}, "mean_difference": -0.493, "mean_absolute_difference_as_percent_of_the_mean_size": 4.4, "mean_absolute_difference_in_changes_between_members_as_percent_of_their_mean_size": 5.2}, "r²SCAN-D4 against ωB97M-V": {"on_each_member's_sign": {"agree": 3, "disagree": 0}, "on_each_pair's_order": {"agree": 3, "disagree": 0}, "mean_difference": -0.903, "mean_absolute_difference_as_percent_of_the_mean_size": 8.1, "mean_absolute_difference_in_changes_between_members_as_percent_of_their_mean_size": 9.3}, "B2GP-PLYP-D3(BJ) against ωB97M-V": {"on_each_member's_sign": {"agree": 3, "disagree": 0}, "on_each_pair's_order": {"agree": 3, "disagree": 0}, "mean_difference": -0.04, "mean_absolute_difference_as_percent_of_the_mean_size": 0.9, "mean_absolute_difference_in_changes_between_members_as_percent_of_their_mean_size": 7.1}, "CCSD(T) against ωB97M-V": {"on_each_member's_sign": {"agree": 2, "disagree": 0}, "on_each_pair's_order": {"agree": 1, "disagree": 0}, "mean_difference": 0.13, "mean_absolute_difference_as_percent_of_the_mean_size": 1.1, "mean_absolute_difference_in_changes_between_members_as_percent_of_their_mean_size": 8.7}}}, {"quantity": "the adiabatic ionisation energy, in eV", "methods_and_checks": ["Single points in PySCF, in a triple-zeta basis with diffuse functions (quadruple zeta for CCSD(T)), on ωB97X-D3(BJ) structures, with a shared spin–orbit shift and, unless the value is vertical, zero-point energy. A member may never have been made. Each ion has the lowest form that any start reached. Other isomers weren't searched for, and may lie lower. The check that follows covers only the members that are marked as within it. On 23 measured adiabatic ionisation energies of transition metals' compounds (small oxides, carbonyls, Cp compounds and three monofluorides), ωB97M-V is off by a mean of 0.22 eV (2.9%), which passes the limit of 5% that was set beforehand, as do its trends."], "members": [{"member": "ZrF4(NH3) (X = F)", "note": "ZrF4(NH3)⁺ has 1 stretched or broken Zr–N bond (4.57 Å). Without the long bond, its pieces are ZrF4 (Hirshfeld charge +0.20) and NH3 (Hirshfeld charge +0.80). So this value isn't comparable with an intact ion's.", "ωB97M-V": 10.43, "PBE0-D3(BJ)": 10.25, "r²SCAN-D4": 10.2, "B2GP-PLYP-D3(BJ)": 10.38, "CCSD(T)": 10.44}, {"member": "ZrCl4(NH3) (X = Cl)", "ωB97M-V": 10.02, "PBE0-D3(BJ)": 9.81, "r²SCAN-D4": 9.78, "B2GP-PLYP-D3(BJ)": 10.0, "CCSD(T)": 10.11}, {"member": "Zr(OMe)4(NH3) (X = OMe, methoxo)", "ωB97M-V": 8.1, "PBE0-D3(BJ)": 7.93, "r²SCAN-D4": 7.83, "B2GP-PLYP-D3(BJ)": 8.13}], "agreement": {"margin": 0.05, "all methods": {"on_each_member's_sign": {"agree": 3, "disagree": 0}, "on_each_pair's_order": {"agree": 3, "disagree": 0}}, "PBE0-D3(BJ) against ωB97M-V": {"on_each_member's_sign": {"agree": 3, "disagree": 0}, "on_each_pair's_order": {"agree": 3, "disagree": 0}, "mean_difference": -0.187, "mean_absolute_difference_as_percent_of_the_mean_size": 2.0, "mean_absolute_difference_in_changes_between_members_as_percent_of_their_mean_size": 1.7}, "r²SCAN-D4 against ωB97M-V": {"on_each_member's_sign": {"agree": 3, "disagree": 0}, "on_each_pair's_order": {"agree": 3, "disagree": 0}, "mean_difference": -0.247, "mean_absolute_difference_as_percent_of_the_mean_size": 2.6, "mean_absolute_difference_in_changes_between_members_as_percent_of_their_mean_size": 1.7}, "B2GP-PLYP-D3(BJ) against ωB97M-V": {"on_each_member's_sign": {"agree": 3, "disagree": 0}, "on_each_pair's_order": {"agree": 3, "disagree": 0}, "mean_difference": -0.0133, "mean_absolute_difference_as_percent_of_the_mean_size": 0.4, "mean_absolute_difference_in_changes_between_members_as_percent_of_their_mean_size": 3.4}, "CCSD(T) against ωB97M-V": {"on_each_member's_sign": {"agree": 2, "disagree": 0}, "on_each_pair's_order": {"agree": 1, "disagree": 0}, "mean_difference": 0.05, "mean_absolute_difference_as_percent_of_the_mean_size": 0.5, "mean_absolute_difference_in_changes_between_members_as_percent_of_their_mean_size": 19.5}}}, {"quantity": "the adiabatic electron affinity, in eV", "methods_and_checks": ["Single points in PySCF, in a triple-zeta basis with diffuse functions (quadruple zeta for CCSD(T)), on ωB97X-D3(BJ) structures, with a shared spin–orbit shift and, unless the value is vertical, zero-point energy. A member may never have been made. Each ion has the lowest form that any start reached. Other isomers weren't searched for, and may lie lower. The check that follows covers only the members that are marked as within it. On 36 measured adiabatic electron affinities of transition metals' compounds (mostly oxides and carbonyls, with only two halides), ωB97M-V is off by a mean of 0.20 eV (9.8%), which passes the limit of 12% that was set beforehand, as do its trends."], "members": [{"member": "ZrF4(NH3) (X = F)", "note": "In ωB97M-V the anion lies above the neutral and a free electron, so it's at best metastable.", "ωB97M-V": -0.09, "PBE0-D3(BJ)": -0.02, "r²SCAN-D4": 0.02, "B2GP-PLYP-D3(BJ)": -0.09, "CCSD(T)": -0.09}, {"member": "ZrCl4(NH3) (X = Cl)", "ωB97M-V": 1.35, "PBE0-D3(BJ)": 1.23, "r²SCAN-D4": 1.13, "B2GP-PLYP-D3(BJ)": 1.16, "CCSD(T)": 1.23}, {"member": "Zr(OMe)4(NH3) (X = OMe, methoxo)", "note": "The lowest form found of Zr(OMe)4(NH3)⁻ doesn't hold its electron in ωB97M-V."}], "agreement": {"margin": 0.05, "all methods": {"on_each_member's_sign": {"agree": 1, "disagree": 0, "too_close_to_tell": 1}, "on_each_pair's_order": {"agree": 1, "disagree": 0}}, "PBE0-D3(BJ) against ωB97M-V": {"on_each_member's_sign": {"agree": 1, "disagree": 0, "too_close_to_tell": 1}, "on_each_pair's_order": {"agree": 1, "disagree": 0}, "mean_difference": -0.025, "mean_absolute_difference_as_percent_of_the_mean_size": 13.2, "mean_absolute_difference_in_changes_between_members_as_percent_of_their_mean_size": 13.2}, "r²SCAN-D4 against ωB97M-V": {"on_each_member's_sign": {"agree": 1, "disagree": 0, "too_close_to_tell": 1}, "on_each_pair's_order": {"agree": 1, "disagree": 0}, "mean_difference": -0.055, "mean_absolute_difference_as_percent_of_the_mean_size": 22.9, "mean_absolute_difference_in_changes_between_members_as_percent_of_their_mean_size": 22.9}, "B2GP-PLYP-D3(BJ) against ωB97M-V": {"on_each_member's_sign": {"agree": 2, "disagree": 0}, "on_each_pair's_order": {"agree": 1, "disagree": 0}, "mean_difference": -0.095, "mean_absolute_difference_as_percent_of_the_mean_size": 13.2, "mean_absolute_difference_in_changes_between_members_as_percent_of_their_mean_size": 13.2}, "CCSD(T) against ωB97M-V": {"on_each_member's_sign": {"agree": 2, "disagree": 0}, "on_each_pair's_order": {"agree": 1, "disagree": 0}, "mean_difference": -0.06, "mean_absolute_difference_as_percent_of_the_mean_size": 8.3, "mean_absolute_difference_in_changes_between_members_as_percent_of_their_mean_size": 8.3}}}, {"quantity": "the peak of the total cross section for ionisation by electrons, in Å²", "methods_and_checks": ["The binary-encounter-Bethe (BEB) model, on PySCF's Hartree–Fock orbitals with its threshold moved to DFT's ionisation energy, or on G₀W₀'s levels from ωB97X-D3(BJ). Both have core potentials beyond Ne. On 1 measured peak cross section of a transition metal's compound, BEB on Hartree–Fock's levels is off by 0.30 Å² (2.0%), but that is too few to judge."], "members": [{"member": "ZrF4(NH3) (X = F)", "BEB on Hartree–Fock's levels": 9.6, "BEB on G₀W₀'s levels": 11.6}, {"member": "ZrCl4(NH3) (X = Cl)", "BEB on Hartree–Fock's levels": 18.7, "BEB on G₀W₀'s levels": 21.2}, {"member": "Zr(OMe)4(NH3) (X = OMe, methoxo)", "BEB on Hartree–Fock's levels": 25.1, "BEB on G₀W₀'s levels": 28.6}], "agreement": {"BEB on G₀W₀'s levels against BEB on Hartree–Fock's levels": {"on_each_member's_sign": {"agree": 3, "disagree": 0}, "on_each_pair's_order": {"agree": 3, "disagree": 0}, "mean_difference": 2.67, "mean_absolute_difference_as_percent_of_the_mean_size": 15.0, "mean_absolute_difference_in_changes_between_members_as_percent_of_their_mean_size": 9.7}}}, {"quantity": "the mean static electronic polarisability, in Å³", "methods_and_checks": ["ωB97M-V without its VV10 term, in PySCF, with all electrons in x2c-TZVPPall and diffuse functions. The polarisability is the electronic part alone, from the dipole in small static fields. The check that follows covers only the members that are marked as within it. On 16 measured polarisabilities (of hydrides, halides, three metallocenes and OsO4), ωB97M-V is off by a mean of 0.31 Å³ (3.6%), which passes the limit of 6% that was set beforehand, as do its trends."], "members": [{"member": "ZrF4(NH3) (X = F)", "ωB97M-V": 7.11}, {"member": "ZrCl4(NH3) (X = Cl)", "ωB97M-V": 16.3}, {"member": "Zr(OMe)4(NH3) (X = OMe, methoxo)", "ωB97M-V": 18.4}]}]}